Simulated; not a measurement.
{"material": "amorphous SiO₂/largely crystalline HfO₂ with an oxide layer of 75% Ti and 25% Be", "family": "dipole layers between amorphous silica and largely crystalline hafnia", "design": {"dopant": "Ti", "codopant": "Be", "share": 25}, "added_cations_1e14_per_cm2": {"Be": 1.81, "Ti": 5.44}, "method": "Learned potentials made this structure. NEP89 quenched the two films, and PET-MAD relaxed them, and then, with every mass set to 25 u, melted the middle of the stack at 5000 K, held it at 3200 K for 4.5 ps, cooled it to 1400 K in 9 ps and then to 100 K, and relaxed it. r²SCAN at 500 eV (PAW, Γ point, dipole correction) then relaxed it for up to 12 steps, towards 0.12 eV/Å. Atoms tagged 0 stayed where the potentials put them, and those tagged 2 moved as one body. The undoped stacks' and crystalline oxides' values were calculated beforehand in the DFT code, with the same PAW files. A threshold shift is the vacuum step of a blank, which is the same stack with a layer of HfO₂, less this stack's.", "check_against_measurements": "This method missed its check: for six elements, differences between mean shifts were 0.32 V off, where 0.25 was allowed and predicting no change gives 0.44. That supports a large change's direction, and not its size. The other quantities are unchecked. No measured shift was compared for Be. Measured with Ti alone, in other stacks: about +0.25 V for 1 nm of its oxide (Maeng et al., Applied Physics Letters 96, 082905, 2010).", "limits": "There is no silicon channel, gate metal or fixed charge, and the layer was put at the interface by hand. The potentials have no explicit long-range electrostatics. PET-MAD's energies favour large dipoles more than r²SCAN's do, so it probably exaggerates differences between layers. The slab's free faces can set its gap. The melt's height is fixed by an assumed volume for each oxide, which the added thickness mostly repeats.", "note": "This is one small glass. Its step scatters from glass to glass by 0.6 to 1.2 V, depending on the layer, so only the mean of many is a prediction. A state's shares are as the DFT code divides it among the atoms, and another division would give other shares.", "zero_of_the_shifts": "The blank only adds HfO₂ to HfO₂, which should shift nothing, yet its vacuum step lies 0.26 ± 0.05 V from that of the stack with no layer, for an unknown cause. So the zero of these shifts is unsure by about that much, and those from the blank were mostly more negative than the measured ones. This layer's mean shift is negative from the blank and positive from the stack with no layer, so the calculation doesn't show which way it moves a threshold.", "threshold_shift_of_all_cells_V": {"mean": -0.066, "standard_error": 0.066, "cells": 126, "mean_from_the_stack_with_no_layer": 0.199}, "r2SCAN": {"vacuum_step_hafnia_less_silica_eV": -1.465, "slab_gap_eV": 3.026, "highest_filled_state_shares": {"Si": 0.0, "O": 0.94, "Hf": 0.02, "Be": 0.0, "Ti": 0.03}, "lowest_empty_state_shares": {"Si": 0.0, "O": 0.2, "Hf": 0.03, "Be": 0.0, "Ti": 0.77}, "threshold_shift_V": 0.217, "largest_force_left_eV_per_angstrom": 0.266, "dopants": {"Be": {"effective_coordination_number": 3.22, "oxygen_bond_angstrom": 1.573, "share_of_its_oxygens_on_Si": 0.43, "share_of_its_oxygens_on_Hf": 0.43}, "Ti": {"effective_coordination_number": 4.54, "oxygen_bond_angstrom": 1.881, "share_of_its_oxygens_on_Si": 0.3, "share_of_its_oxygens_on_Hf": 0.63}}, "Si_O_Si_bridges": 42, "oxygens_on_one_Si": 12, "O_O_bonds": 0}, "structure_from_the_learned_potentials": {"cell_angstrom": [10.5, 10.5, 29.0], "elements": "Si O O O O O O Si O Si O O Si O Si Si O O O O O O O Si O Si Si Si O Si O O Si O Si O O O Si Si O O O O O O Si Si O O O O O O Si Si O O O O O Si Si O O O O Si O Si O Si Hf O O Hf O O Hf Hf Hf O O Hf O O Hf O O O O O O Hf Hf O O Hf O O O O O O O O Hf O O Hf O O Hf Hf O O Hf O O O O O O Hf O Hf O O O Hf O O O Hf Hf Hf Hf O O O O O Hf Hf Be Be O O O O O O Ti O O O Ti Ti O Ti O Ti O O Ti O", "tags": "1110101010101110100110010101011000111110100101100001110011010011010000012111122211122211212122121112111211122212212212112221211112122121212122221111111111111111111111", "positions_angstrom": [[7.445, 1.494, 13.91], [6.671, 8.726, 10.428], [1.011, 5.5, 12.666], [4.388, 4.452, 6.314], [3.221, 6.843, 13.261], [7.135, 4.186, 6.247], [3.387, 0.685, 16.614], [8.097, 5.47, 6.623], [7.535, 2.03, 12.357], [2.338, 1.19, 6.059], [6.469, 1.397, 10.04], [5.652, 2.505, 7.692], [5.808, 7.506, 9.858], [7.072, 6.412, 10.099], [9.955, 5.267, 12.191], [0.326, 8.301, 8.684], [9.64, 9.604, 14.345], [5.387, 7.601, 8.292], [7.51, 8.94, 7.225], [1.288, 0.004, 11.75], [3.599, 1.98, 9.652], [2.685, 3.723, 8.026], [7.8, 0.941, 7.816], [1.028, 3.223, 11.141], [9.202, 10.196, 5.67], [6.733, 2.605, 11.094], [0.176, 9.542, 6.001], [1.559, 6.834, 13.367], [9.549, 5.746, 5.922], [3.097, 10.49, 15.155], [9.335, 6.365, 11.221], [5.148, 8.707, 6.03], [6.307, 1.23, 8.463], [0.181, 9.492, 7.615], [1.739, 9.031, 11.321], [5.259, 3.237, 11.413], [9.476, 8.422, 9.598], [4.645, 6.969, 10.855], [7.37, 4.996, 9.334], [5.132, 10.328, 6.286], [8.805, 1.757, 14.762], [1.743, 5.409, 6.086], [5.978, 4.854, 8.528], [2.58, 3.816, 11.158], [0.517, 6.892, 7.893], [3.327, 8.994, 11.625], [3.77, 2.684, 11.117], [0.481, 6.482, 6.319], [0.49, 7.967, 5.534], [2.345, 2.781, 5.601], [3.814, 0.568, 5.741], [4.938, 0.139, 19.024], [1.51, 8.6, 9.773], [4.008, 7.188, 16.35], [2.765, 4.144, 6.456], [6.256, 7.944, 6.961], [7.593, 3.777, 10.346], [0.334, 3.715, 15.688], [8.501, 5.274, 8.198], [2.293, 9.095, 15.306], [6.557, 0.323, 5.624], [7.849, 10.387, 6.554], [4.148, 7.745, 12.199], [1.042, 8.038, 12.398], [1.267, 0.123, 5.429], [0.981, 2.404, 9.729], [5.297, 0.058, 7.912], [2.272, 2.344, 8.772], [1.971, 1.234, 7.642], [5.749, 4.013, 7.138], [7.004, 6.656, 6.343], [1.933, 1.145, 12.721], [9.988, 2.252, 23.136], [6.922, 4.022, 19.857], [4.193, 5.433, 18.794], [0.518, 5.679, 19.421], [9.889, 0.278, 19.403], [3.59, 4.001, 23.562], [2.148, 7.5, 22.041], [4.738, 5.749, 23.129], [2.947, 3.937, 17.949], [9.425, 2.351, 17.754], [4.177, 3.815, 16.449], [9.986, 5.751, 23.144], [5.988, 5.75, 21.544], [6.03, 0.499, 23.51], [0.365, 2.195, 19.403], [1.826, 4.012, 19.887], [8.838, 7.502, 23.571], [7.663, 9.358, 18.273], [8.842, 0.508, 23.57], [1.868, 0.546, 19.899], [8.839, 4.0, 23.566], [4.737, 9.247, 23.134], [0.768, 9.167, 19.402], [0.738, 9.245, 21.559], [8.187, 8.122, 12.697], [9.751, 5.358, 15.428], [8.11, 4.33, 16.095], [0.781, 4.003, 23.509], [2.051, 0.919, 14.295], [5.867, 5.578, 14.863], [9.768, 3.988, 19.65], [3.266, 9.248, 21.747], [7.186, 5.929, 17.966], [7.264, 0.592, 19.918], [3.212, 7.285, 18.129], [8.517, 2.253, 21.747], [0.782, 0.501, 23.509], [7.403, 7.502, 22.037], [0.334, 0.423, 16.317], [3.59, 7.499, 23.561], [9.989, 9.251, 23.146], [5.94, 5.977, 19.485], [8.516, 9.254, 21.76], [3.262, 5.75, 21.745], [5.898, 2.116, 19.37], [0.744, 2.25, 21.553], [0.894, 2.35, 12.491], [6.622, 2.834, 17.657], [0.736, 5.754, 21.557], [3.269, 2.248, 21.752], [6.031, 4.006, 23.509], [8.323, 4.072, 18.139], [3.59, 0.498, 23.565], [6.054, 3.81, 15.81], [4.946, 7.891, 19.079], [1.716, 2.243, 17.934], [4.021, 2.45, 18.966], [7.404, 0.503, 22.042], [1.936, 7.388, 19.898], [8.515, 5.753, 21.756], [6.03, 7.496, 23.505], [8.654, 7.495, 18.011], [7.401, 4.003, 22.037], [0.369, 8.955, 15.709], [4.737, 2.25, 23.141], [9.87, 7.424, 19.655], [5.991, 2.256, 21.559], [9.718, 5.655, 17.692], [0.78, 7.502, 23.519], [5.991, 9.246, 21.552], [2.152, 3.999, 22.036], [2.153, 0.499, 22.038], [8.438, 0.006, 19.041], [5.714, 9.589, 14.154], [3.417, 1.55, 12.205], [9.133, 5.092, 13.562], [6.39, 8.436, 15.332], [10.42, 8.593, 17.63], [8.923, 7.494, 15.826], [6.244, 2.365, 14.56], [6.147, 9.25, 19.488], [1.852, 5.732, 17.825], [7.093, 10.384, 13.933], [4.47, 10.338, 14.425], [8.132, 8.698, 14.362], [3.127, 0.68, 18.357], [7.214, 7.572, 19.962], [10.121, 2.016, 16.006], [5.315, 8.174, 13.209], [5.132, 7.168, 14.945], [2.505, 9.271, 18.24], [0.825, 6.892, 14.822], [8.334, 7.842, 10.894], [10.182, 4.069, 11.127]]}, "structure_after_r2SCAN": {"cell_angstrom": [10.5, 10.5, 29.0], "elements": "Si O O O O O O Si O Si O O Si O Si Si O O O O O O O Si O Si Si Si O Si O O Si O Si O O O Si Si O O O O O O Si Si O O O O O O Si Si O O O O O Si Si O O O O Si O Si O Si Hf O O Hf O O Hf Hf Hf O O Hf O O Hf O O O O O O Hf Hf O O Hf O O O O O O O O Hf O O Hf O O Hf Hf O O Hf O O O O O O Hf O Hf O O O Hf O O O Hf Hf Hf Hf O O O O O Hf Hf Be Be O O O O O O Ti O O O Ti Ti O Ti O Ti O O Ti O", "tags": "1110101010101110100110010101011000111110100101100001110011010011010000012111122211122211212122121112111211122212212212112221211112122121212122221111111111111111111111", "positions_angstrom": [[7.404, 1.742, 13.91], [6.727, 8.756, 10.362], [1.121, 5.711, 12.653], [4.388, 4.452, 6.314], [3.308, 7.143, 13.267], [7.135, 4.186, 6.247], [3.33, 1.164, 16.47], [8.097, 5.47, 6.623], [7.548, 2.185, 12.352], [2.338, 1.19, 6.059], [6.48, 1.417, 10.04], [5.652, 2.505, 7.692], [5.844, 7.53, 9.843], [7.086, 6.423, 10.103], [10.059, 5.433, 12.196], [0.326, 8.301, 8.684], [9.745, 10.015, 14.131], [5.387, 7.601, 8.292], [7.51, 8.94, 7.225], [1.378, 0.118, 11.445], [3.557, 1.965, 9.719], [2.685, 3.723, 8.026], [7.8, 0.941, 7.816], [1.047, 3.166, 11.267], [9.202, 10.196, 5.67], [6.733, 2.653, 11.061], [0.176, 9.542, 6.001], [1.643, 7.08, 13.304], [9.549, 5.746, 5.922], [3.184, 10.485, 15.354], [9.44, 6.395, 11.086], [5.148, 8.707, 6.03], [6.307, 1.23, 8.463], [0.181, 9.492, 7.615], [1.849, 9.121, 11.136], [5.254, 3.247, 11.398], [9.516, 8.52, 9.604], [4.689, 7.031, 10.866], [7.371, 5.018, 9.326], [5.132, 10.328, 6.286], [8.713, 2.123, 14.783], [1.743, 5.409, 6.086], [5.978, 4.854, 8.528], [2.587, 3.772, 11.312], [0.517, 6.892, 7.893], [3.431, 9.147, 11.472], [3.771, 2.65, 11.193], [0.481, 6.482, 6.319], [0.49, 7.967, 5.534], [2.345, 2.781, 5.601], [3.814, 0.568, 5.741], [4.933, 0.796, 18.924], [1.611, 8.565, 9.648], [4.311, 7.369, 16.316], [2.765, 4.144, 6.456], [6.256, 7.944, 6.961], [7.615, 3.8, 10.322], [0.364, 4.171, 15.587], [8.501, 5.274, 8.198], [2.435, 9.179, 16.016], [6.557, 0.323, 5.624], [7.849, 10.387, 6.554], [4.251, 7.943, 12.138], [1.141, 8.228, 12.28], [1.267, 0.123, 5.429], [0.997, 2.481, 9.776], [5.297, 0.058, 7.912], [2.272, 2.344, 8.772], [1.971, 1.234, 7.642], [5.749, 4.013, 7.138], [7.004, 6.656, 6.343], [1.98, 0.995, 12.684], [9.953, 2.897, 23.026], [6.89, 4.658, 19.749], [4.144, 6.077, 18.724], [0.553, 6.318, 19.296], [9.884, 0.898, 19.304], [3.555, 4.646, 23.452], [2.112, 8.145, 21.931], [4.703, 6.394, 23.019], [3.0, 4.595, 17.837], [9.437, 2.921, 17.693], [4.268, 4.317, 16.382], [9.951, 6.396, 23.034], [5.953, 6.395, 21.434], [5.995, 1.144, 23.4], [0.381, 2.832, 19.297], [1.818, 4.649, 19.754], [8.803, 8.147, 23.461], [7.68, 9.974, 18.152], [8.806, 1.153, 23.461], [1.843, 1.253, 19.819], [8.804, 4.645, 23.456], [4.702, 9.892, 23.024], [0.77, 9.818, 19.322], [0.702, 9.89, 21.449], [8.367, 8.267, 12.611], [9.822, 5.836, 15.399], [8.126, 4.837, 16.021], [0.746, 4.648, 23.399], [2.038, 0.239, 14.136], [5.922, 5.764, 14.548], [9.762, 4.614, 19.564], [3.23, 9.893, 21.637], [7.22, 6.538, 17.888], [7.265, 1.21, 19.81], [3.166, 7.991, 17.821], [8.482, 2.898, 21.637], [0.746, 1.146, 23.399], [7.368, 8.146, 21.927], [0.387, 0.958, 16.124], [3.555, 8.144, 23.451], [9.954, 9.896, 23.036], [5.899, 6.62, 19.353], [8.481, 9.898, 21.65], [3.227, 6.395, 21.636], [5.881, 2.725, 19.294], [0.709, 2.895, 21.443], [0.968, 2.248, 12.626], [6.672, 3.354, 17.588], [0.701, 6.399, 21.447], [3.234, 2.893, 21.642], [5.996, 4.651, 23.399], [8.312, 4.672, 18.083], [3.555, 1.142, 23.455], [6.106, 4.129, 15.687], [4.942, 8.545, 18.832], [1.747, 2.856, 17.82], [4.02, 3.092, 18.877], [7.369, 1.148, 21.933], [1.921, 7.998, 19.743], [8.48, 6.398, 21.646], [5.995, 8.141, 23.395], [8.666, 8.106, 17.925], [7.366, 4.648, 21.927], [0.41, 9.444, 15.604], [4.702, 2.895, 23.032], [9.835, 8.034, 19.551], [5.956, 2.901, 21.449], [9.735, 6.237, 17.592], [0.745, 8.147, 23.409], [5.956, 9.891, 21.442], [2.117, 4.644, 21.926], [2.118, 1.144, 21.928], [8.431, 0.639, 18.927], [5.844, 9.696, 14.14], [3.483, 1.525, 12.339], [9.207, 5.491, 13.554], [6.616, 8.553, 15.184], [10.447, 9.231, 17.534], [9.124, 8.055, 15.734], [6.158, 2.558, 14.544], [6.123, 9.869, 19.346], [1.852, 6.376, 17.646], [7.114, 10.624, 13.902], [4.562, 10.163, 14.728], [8.283, 9.025, 14.208], [3.106, 1.346, 18.265], [7.165, 8.217, 19.856], [10.07, 2.523, 15.953], [5.45, 8.428, 13.068], [5.27, 7.371, 14.819], [2.571, 9.987, 18.361], [0.913, 7.294, 14.733], [8.383, 7.879, 10.849], [10.237, 4.054, 11.387]]}, "run_times": ["melt and quench of 2 cells with the learned potential PET-MAD, 64 runs (166 atoms): 2,324 to 5,666 s each on 4 vCPUs (AMD EPYC, Intel Xeon).", "r²SCAN relaxation, 128 runs (166 atoms): 115 to 806 s each on 16 vCPUs (AMD EPYC, Intel Xeon).", "HSE06 single point, 4 runs (166 atoms): 637 to 804 s each on 16 vCPUs (AMD EPYC, Intel Xeon)."]}